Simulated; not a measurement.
{"formula": "CrFe14Co", "space_group": "Cmmm", "property": "plasma frequency and Fermi velocity", "method": {"name": "r²SCAN", "program": "The DFT code and BoltzTraP2 26.3.1", "known_error": "In our tests on 28 metals, its plasma frequencies missed the measured ones by 13% in the median and were mostly too high, most of all in the magnets Fe and FeSn, at 1.7 and 2.6 times the measured."}, "notes": ["BoltzTraP2 interpolated the bands from 3543 irreducible k-points. The sums over the Fermi surface are at 300 K, without spin–orbit coupling. The plasma frequency is Drude's, unscreened. All electrons are taken to have one mean free path λ, which isn't calculated. Correlations that make electrons heavier are left out.", "These are the figures of the magnetic order that is given, and can change much with that order.", "The remaining notes are on the crystal's structure and ground state.", "r²SCAN puts the magnetic metals Cr, Fe and Co too low in energy beside many of their compounds, so one that has been made can seem unstable, most of all where that element is among its competing phases.", "r²SCAN can give a metal moments that are too large, or that the real one lacks, and can choose the wrong order."], "structure": {"cell": {"a": 5.713, "b": 8.104, "c": 8.067}, "sites": [["Cr", "2a", 0, 0, 0], ["Fe", "2c", 0.5, 0, 0.5], ["Fe", "2d", 0, 0, 0.5], ["Fe", "4e", 0.25, 0.25, 0], ["Fe", "4f", 0.25, 0.25, 0.5], ["Fe", "8n", 0, 0.2487, 0.25], ["Fe", "8o", 0.2552, 0, 0.2508], ["Co", "2b", 0.5, 0, 0]], "relaxed_in": "r²SCAN", "starting_structure": "a calculated one from the Alexandria database"}, "values": {"plasma_frequency_eV": 4.54, "rms_fermi_velocity_1e5_m_per_s": 4.28, "resistivity_times_mean_free_path_1e-16_ohm_m2": 12.2, "lowest_plasma_frequency_eV": 4.45, "highest_plasma_frequency_eV": 4.61, "resistivity_times_mean_free_path_along_best_axis_1e-16_ohm_m2": 11.5, "resistivity_times_mean_free_path_along_worst_axis_1e-16_ohm_m2": 12.7, "spin_polarisation_of_current_percent": 44}, "ground_state": {"method": "r²SCAN", "program": "dft", "energy_above_hull_meV_per_atom": 20, "magnetic_order": "ferrimagnetic"}, "notes_on_the_results": {"notes": ["The plasma frequency is 4.61 eV along b, 4.55 along a and 4.45 along c, with a root mean square of 4.54.", "The resistivity times λ is 11.5 × 10⁻¹⁶ Ω m² along a, 12.5 along b and 12.7 along c, with a harmonic mean of 12.2.", "The mean plasma frequency is 3.84 eV for the majority spin and 2.41 eV for the minority spin, which add in squares. In these sums the two spins have 0.18 and 0.32 states per eV and atom, with root-mean-square velocities of 6.01 and 2.86 × 10⁵ m/s. With one relaxation time, the current's spin polarisation is 44%, in favour of the majority spin."]}, "run_times": {"this_property": ["r²SCAN single point with band energies, 32 runs (16 atoms, 1,152 k-points, spin-polarised): from 58 s (bands at 213 k-points) to 4.5 min (bands at 253 k-points) on 16 vCPUs, summing to 53 min.", "BoltzTraP2, band interpolation and Boltzmann transport, 4 runs (16 atoms, 25 bands): from 8 s (78 irreducible k-points) to 21 s (1,281 irreducible k-points) on 4 vCPUs (Intel Xeon), summing to 57 s.", "BoltzTraP2, band interpolation and Boltzmann transport (16 atoms, 25 bands, 3,543 irreducible k-points): 72 s on 32 vCPUs (AMD EPYC).", "Together these used 15 vCPU-hours."]}}